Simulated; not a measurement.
{"formula": "NiV2O6", "space_group": "C2/m", "property": "electric field gradients and quadrupole couplings", "method": {"name": "r²SCAN+U (U = 2.4 eV on Ni and 1 eV on V)", "program": "our DFT code", "known_error": "In our tests on 74 crystals, none a known magnet or with a U, 83 quadrupole couplings lay typically 10% from the measured ones, but small ones can be far off, and in four salts with nearly degenerate d orbitals Fe's Mössbauer splittings were mostly 1.6 to 3 times too large."}, "notes": ["The gradients are for atoms at rest. Vzz is the tensor's principal value of largest size. A coupling is the size of eQVzz/h, for the isotope's tabulated quadrupole moment Q (Stone, IAEA, INDC(NDS)-0833, 2021). A site's number counts its element's sites in the structure's order.", "The gradient at Ni is less sure than the known error says. In our repeats of gradients over 0.3 × 10²¹ V/m² that passed our other checks, our DFT code's and VASP's sizes differed by over a quarter at 17 of 48 sites of Ni and 12 of 44 of Ir, against 4% of all others.", "The gradients are those of the magnetic state, whose order, uneven filling of the orbitals or slight distortion can give a site a gradient or an asymmetry that the structure's symmetry forbids. Where it makes a site's atoms differ, the largest is given. An NQR line leaves out the hyperfine field of that order, which would split it.", "The remaining notes are on the crystal's structure and ground state.", "In our tests on oxides of divalent Mn or Ni, the gap in r²SCAN with a U was mostly too narrow, by up to 1.8 eV.", "r²SCAN+U can choose the wrong magnetic order, or give one to a crystal that really has none."], "caution": "The crystal's structure or ground state is in some doubt; see the notes after the results.", "values": {"sites": {"Ni": {"Vzz_1e21_V_per_m2": -7.9, "asymmetry": 0.06, "isotope": "61Ni", "quadrupole_coupling_size_MHz": 31.0, "highest_NQR_line_MHz": 15.5}, "V": {"Vzz_1e21_V_per_m2": 5.64, "asymmetry": 0.29, "Vzz_axis": "at 82° to its shortest bond (to O)", "isotope": "51V", "quadrupole_coupling_size_MHz": 7.09, "highest_NQR_line_MHz": 1.5}, "O1": {"Vzz_1e21_V_per_m2": -2.49, "asymmetry": 0.65, "isotope": "17O", "quadrupole_coupling_size_MHz": 1.54, "highest_NQR_line_MHz": 0.432}, "O2": {"Vzz_1e21_V_per_m2": 5.0, "asymmetry": 0.43, "isotope": "17O", "quadrupole_coupling_size_MHz": 3.09, "highest_NQR_line_MHz": 0.898}, "O3": {"Vzz_1e21_V_per_m2": -4.34, "asymmetry": 0.2, "isotope": "17O", "quadrupole_coupling_size_MHz": 2.68, "highest_NQR_line_MHz": 0.799}}}, "structure": {"cell": {"a": 9.295, "b": 3.416, "c": 6.719, "beta": 111.31}, "sites": [["Ni", "2a", 0, 0, 0], ["V", "4i", 0.1959, 0, 0.663], ["O", "4i", 0.0415, 0, 0.7319], ["O", "4i", 0.31, 0, 0.437], ["O", "4i", 0.351, 0, 0.8896]], "relaxed_in": "r²SCAN+U (U = 2.4 eV on Ni and 1 eV on V)", "starting_structure": "a calculated one from the Open Quantum Materials Database"}, "ground_state": {"method": "r²SCAN+U", "program": "our DFT code", "energy_above_hull_meV_per_atom": 11, "magnetic_order": "antiferromagnetic", "kind_of_order_is_decided_in_this_method": false}, "notes_on_the_results": {"notes": ["By Löwdin's projections, V's d orbitals hold 3.19 electrons, and dxy + dx²−y² − (dxz + dyz)/2 − dz² is +0.06, with z along the axis of Vzz. These counts move charge from anions to cations, so they compare only between sites with like neighbours, and to about 0.03 electron. A positive imbalance makes Vzz more positive, but uneven p orbitals, which aren't counted, often outweigh it.", "The remaining notes are on the crystal's structure and ground state.", "Another structure of this formula, a measured one (COD 2002496) in space group P-1, lies 11 meV per atom below the crystal.", "The magnetic order is undecided, since the lowest states are too close to rank with confidence.", "The gap depends on the order: in r²SCAN+U and on the same k-points, another state, with a net moment of 2.0 μB per formula unit, has a gap that is 0.14 eV narrower."]}, "run_times": {"this_property": ["Our DFT code, r²SCAN+U single point with electric field gradients (18 atoms, 225 k-points, spin-polarised): 36 s on 16 vCPUs (AMD EPYC).", "Our DFT code, r²SCAN+U single point (18 atoms, 225 k-points, spin-polarised): 39 s on 16 vCPUs (AMD EPYC).", "Together these used 20 vCPU-minutes."]}}